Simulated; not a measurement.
{"formula": "Gd2Si2O7", "space_group": "P2_1/c", "property": "orbital make-up of the electronic states", "method": {"name": "r²SCAN, with Löwdin's projections of the states", "program": "our DFT code", "known_error": "In our tests on 61 crystals, our DFT code and VASP agreed within 0.05 eV on a centre and 1 point on a share nine times in ten, but another choice of orbitals often changes a share by 10 to 60% of itself, and typically moves a centre by 0.1 eV, or by 0.3 for an early metal's d and 0.7 for a metal's p."}, "notes": ["Our DFT code projects the states on free atoms' orbitals, made orthogonal by Löwdin's method, and our own script averages over energy, so counts and shares are approximate.", "A shell's centre is the mean energy of the middle 80% of its filled states, over all its element's atoms, and its marks are the means around their 10% and 90% points. Its count includes its share of the bonds, so a formally empty shell has one too.", "What a shell has below the lowest energy that is counted, as in the 2s bands of N, O and F, is left out, so its count can be short.", "r²SCAN puts Gd's filled 4f states about 3 eV too high, and its empty ones too low.", "Energies are from the valence-band top, and states are counted down to −12 eV. A shell may have gaps between its marks, so its centre is a mean and needn't be a level. Weight in a distant band can pull a mark far out, and the centre too.", "The shares of the highest filled and the lowest empty state are means over any states that are degenerate with them. Those within 0.3 eV can differ, since a flatter band nearby can outweigh that state.", "The rest of the states lies in shells that aren't named, such as most elements' outer s, or in no orbital, as between the atoms. Most metals' empty p shells aren't projected on, so their neighbours' counts and shares take in part of that weight.", "The d shell of Gd is wide enough to take in part of the neighbours' states, so its weight in the filled states can be too high.", "These states are calculated without spin–orbit coupling, which would split Gd 4f.", "The remaining notes are on the crystal's structure and ground state.", "A crystal with this formula and space group has been made, but this one began from another, predicted structure, and needn't have the same arrangement of atoms.", "The gap in r²SCAN is typically 20 to 30% too narrow, by our tests.", "r²SCAN can choose the wrong magnetic order, or give one to a crystal that really has none."], "caution": "The crystal's structure or ground state is in some doubt; see the notes after the results.", "values": {"filled_shells": {"Gd 5d": {"electrons_per_atom": 1.1, "centre_eV": -2.69, "lower_mark_eV": -4.7, "upper_mark_eV": -0.8}, "Gd 4f": {"electrons_per_atom": 7.1, "centre_eV": -1.99, "lower_mark_eV": -2.4, "upper_mark_eV": -1.4}, "Si 3p": {"electrons_per_atom": 0.9, "centre_eV": -3.86, "lower_mark_eV": -5.9, "upper_mark_eV": -2.0}, "O 2p": {"electrons_per_atom": 5.1, "centre_eV": -2.19, "lower_mark_eV": -4.9, "upper_mark_eV": -0.4}}, "shares_within_0.3_eV_of_the_valence_band_top_percent": {"O 2p": 92, "Gd 4f": 4, "Gd 5d": 2, "the rest": 2}, "shares_within_0.3_eV_of_the_conduction_band_bottom_percent": {"Gd 4f": 96, "Gd 5d": 1, "O 2p": 1, "the rest": 1}, "shares_of_the_highest_filled_state_percent": {"O 2p": 95, "Gd 4f": 3, "Gd 5d": 1, "the rest": 1}, "shares_of_the_lowest_empty_state_percent": {"Gd 4f": 97, "Gd 5d": 2, "the rest": 1}}, "structure": {"cell": {"a": 4.71, "b": 11.03, "c": 5.668, "beta": 95.92}, "sites": [["Gd", "4e", 0.3861, 0.1499, 0.5933], ["Si", "4e", 0.1397, 0.6111, 0.3587], ["O", "2a", 0, 0, 0], ["O", "4e", 0.1177, 0.1999, 0.2468], ["O", "4e", 0.2922, 0.5526, 0.1379], ["O", "4e", 0.3741, 0.6815, 0.5389]], "relaxed_in": "r²SCAN", "starting_structure": "a calculated one from the Open Quantum Materials Database"}, "ground_state": {"method": "r²SCAN", "program": "our DFT code", "energy_above_hull_meV_per_atom": 9, "magnetic_order": "antiferromagnetic"}, "notes_on_the_results": {"notes": ["The remaining notes are on the crystal's structure and ground state.", "The crystal lies 9 meV per atom above another structure of this formula, a measured one (COD 8103805) in space group P-1."]}, "run_times": {"this_property": ["Our DFT code, r²SCAN single point with density of states (22 atoms, 90 k-points, 600-point k-mesh for the density of states, spin-polarised): 3.8 min on 16 vCPUs (AMD EPYC)."]}}